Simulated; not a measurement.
{"formula": "Sc3Rh2Ga9", "space_group": "Immm", "property": "plasma frequency and Fermi velocity", "method": {"name": "r²SCAN", "program": "The DFT code and BoltzTraP2 26.3.1", "known_error": "In our tests on 28 metals, its plasma frequencies missed the measured ones by 13% in the median and were mostly too high, most of all in the magnets Fe and FeSn, at 1.7 and 2.6 times the measured."}, "notes": ["BoltzTraP2 interpolated the bands from 1106 irreducible k-points. The sums over the Fermi surface are at 300 K, without spin–orbit coupling. The plasma frequency is Drude's, unscreened. All electrons are taken to have one mean free path λ, which isn't calculated. Correlations that make electrons heavier are left out."], "values": {"plasma_frequency_eV": 3.07, "rms_fermi_velocity_1e5_m_per_s": 4.25, "resistivity_times_mean_free_path_1e-16_ohm_m2": 24.9, "lowest_plasma_frequency_eV": 2.72, "highest_plasma_frequency_eV": 3.48, "resistivity_times_mean_free_path_along_best_axis_1e-16_ohm_m2": 22.5, "resistivity_times_mean_free_path_along_worst_axis_1e-16_ohm_m2": 27.0}, "structure": {"cell": {"a": 4.115, "b": 9.325, "c": 11.938}, "sites": [["Sc", "2a", 0, 0, 0], ["Sc", "4i", 0, 0, 0.2962], ["Rh", "4h", 0, 0.1705, 0.5], ["Ga", "2d", 0.5, 0, 0.5], ["Ga", "8l", 0, 0.2849, 0.1374], ["Ga", "8l", 0, 0.3675, 0.3493]], "relaxed_in": "r²SCAN", "starting_structure": "a calculated one from the Alexandria database"}, "ground_state": {"method": "r²SCAN", "program": "dft", "energy_above_hull_meV_per_atom": 20, "magnetic_order": "none"}, "notes_on_the_results": {"notes": ["The plasma frequency is 3.48 eV along a, 2.97 along c and 2.72 along b, with a root mean square of 3.07. On their own k-mesh, these sums have 0.33 states per eV and atom at the Fermi level.", "The resistivity times λ is 22.5 × 10⁻¹⁶ Ω m² along a, 25.6 along c and 27.0 along b, with a harmonic mean of 24.9."]}, "run_times": {"this_property": ["r²SCAN single point with band energies, 7 runs (14 atoms, 288 k-points): from 11 s (bands at 64 k-points) to 58 s (bands at 1,106 k-points) on 16 vCPUs (AMD EPYC), summing to 3.8 min.", "BoltzTraP2, band interpolation and Boltzmann transport, 4 runs (14 atoms): from 2 s (4 bands, 64 irreducible k-points) to 8 s (5 bands, 1,106 irreducible k-points) on 4 vCPUs (AMD EPYC), summing to 17 s.", "Together these used 62 vCPU-minutes."]}}